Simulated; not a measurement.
{"formula": "KGdHgSe3", "space_group": "Cmcm", "property": "altermagnetism and spin splitting", "method": {"name": "r²SCAN+rVV10", "program": "dft", "known_error": "Its classing of a given order agreed with a second analysis for all 137 antiferromagnets in our tests, so it is as sure as the calculated order and structure."}, "notes": ["The values leave out spin–orbit coupling.", "The remaining notes are on the crystal's structure and ground state.", "The gap in r²SCAN+rVV10 is typically 20 to 30% too narrow, by our tests.", "With spin–orbit coupling a gap in r²SCAN+rVV10 is usually too narrow, so it needn't be nearer the real one than the gap without.", "r²SCAN+rVV10 can choose the wrong magnetic order, or give one to a crystal that really has none."], "caution": "The crystal's structure or ground state is in some doubt; see the notes after the results.", "values": {"is_altermagnet": false, "largest_spin_moment_within_a_sphere_μB": 6.98, "best_other_order_less_best_altermagnet_meV_per_magnetic_atom": -1.0}, "structure": {"cell": {"a": 4.233, "b": 14.531, "c": 11.054}, "sites": [["K", "4c", 0, 0.2514, 0.25], ["Gd", "4a", 0, 0, 0], ["Hg", "4c", 0, 0.5439, 0.25], ["Se", "4c", 0, 0.9261, 0.25], ["Se", "8f", 0, 0.3662, 0.5474]], "relaxed_in": "r²SCAN+rVV10", "starting_structure": "a calculated one from the Alexandria database"}, "ground_state": {"method": "r²SCAN+rVV10", "program": "dft", "energy_above_hull_meV_per_atom": 32, "magnetic_order": "antiferromagnetic"}, "notes_on_the_results": {"notes": ["In the calculated order, spins are opposed in all of the Gd–Gd pairs at 4.23 Å and in all at 5.53 Å. The real crystal's pattern can be another.", "It isn't an altermagnet, since a translation takes one spin's atoms to the other's, which makes the two spins' bands the same at every k-point. Of the orders that were searched, the best altermagnet lies 1 meV per Gd higher. That compares the best order of each sort on the structure and k-points of the search's rougher runs, and so leaves out what each gains by relaxing.", "The remaining notes are on the crystal's structure and ground state.", "The ground state's band edges weren't searched for again with spin–orbit coupling, so its gap with that may be too wide."]}}